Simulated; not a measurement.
{"formula": "Ti2Ni2GaBi", "space_group": "I-42d", "property": "lattice thermal conductivity", "of": {"temperature_K": 300}, "method": {"name": "the phonons' Boltzmann equation with three-phonon, four-phonon and isotope scattering, and wave-like tunnelling between branches, on forces from r²SCAN", "program": "The DFT code, phono3py 4.13 and FourPhonon 1.3, with our own scripts for the force constants", "known_error": "In our test of r²SCAN near 300 K on 44 crystals that are bonded in three dimensions, it lay typically 13% above single crystals' measured values and 50% above polycrystals', and one in ten was off by a factor of 2."}, "notes": ["The crystal is taken as perfectly ordered, and any mixing of its elements on one kind of site, as in a solid solution, would usually lower the conductivity, and greatly if their masses differ widely.", "The conductivity is a mean over directions, for the perfect lattice as it is at 0 K, whether or not that survives to this temperature.", "The force constants were fitted to the forces in 118 randomly displaced supercells, with Born charges found by perturbation theory with r²SCAN.", "The strongest bonds set the cubic forces' share, which says little of a loosely held atom.", "The carriers' medians are weighted by the heat that each mode carries, and that of the free path needn't be the product of the other two. These medians follow whichever modes still carry the heat, so more scattering can raise them.", "Branches are counted from the lowest at each wavevector.", "The phonons' mesh has 810 wavevectors, and a listed mode's share of the heat is that of all its equivalent wavevectors together. The modes nearest Γ also stand for the longer waves that the mesh misses, so their shares, and those of the lowest frequencies, depend on the mesh.", "Tunnelling between branches is in the conductivity, and is left out of the shares of the heat and of the medians.", "Wavevectors q are in the reciprocal axes of the conventional cell.", "The vibrations are calculated without spin–orbit coupling, which can shift them with such heavy atoms.", "The remaining notes are on the crystal's structure and ground state.", "Without spin–orbit coupling, the gap in r²SCAN of a compound of Pb, Bi or Po can be far wider than the real one, as it is in PbTe and Bi₂Te₃."], "structure": {"cell": {"a": 5.861, "c": 11.673}, "sites": [["Ti", "8c", 0, 0, 0.24], ["Ni", "8d", 0.2344, 0.25, 0.125], ["Ga", "4a", 0, 0, 0], ["Bi", "4b", 0, 0, 0.5]], "relaxed_in": "r²SCAN", "starting_structure": "a calculated one from the Open Quantum Materials Database"}, "values": {"conductivity_W_per_m_K": 8.6, "conductivity_by_axis_W_per_m_K": {"a": 9.1, "b": 9.1, "c": 7.8}, "isotopically_pure_conductivity_W_per_m_K": 8.8, "conductivity_in_100_nm_grains_W_per_m_K": 4.5, "conductivity_by_axis_within_one_100_nm_grain_W_per_m_K": {"a": 4.8, "b": 4.8, "c": 3.9}, "frequency_below_which_heat_is_carried_in_100_nm_grains_cm-1": {"50%": 70, "90%": 144}, "percent_of_heat_by_the_lowest_three_branches_in_100_nm_grains": 74, "lattice_thermal_diffusivity_mm2_per_s": 3.8, "isochoric_heat_capacity_MJ_per_m3_K": 2.3, "heat_carriers": {"median_free_path_nm": 92, "median_speed_km_per_s": 2.8, "median_lifetime_ps": 26, "percent_of_heat_capacity_that_carries_half_the_heat": 0.65}, "frequency_below_which_heat_is_carried_cm-1": {"50%": 54, "90%": 99}, "percent_of_heat_by_frequency_cm-1": {"0 to 20": 9, "20 to 40": 21, "40 to 60": 28, "60 to 80": 22, "80 to 100": 10, "100 to 120": 2, "120 to 140": 2, "140 to 160": 1, "over 160": 4}, "percent_of_heat_by_branch": {"1": 26, "2": 28, "3": 31, "4": 2, "5": 3, "6": 1, "7 to 36": 9}, "modes_that_carry_the_most_heat": [{"branch": 3, "at": "q = (1/9, 0, 1/5)", "equivalent_wavevectors": 8, "frequency_cm-1": 44, "speed_km_per_s": 5.0, "lifetime_ps": 58, "percent_of_heat": 5.3}, {"branch": 3, "at": "q = (1/9, 0, 0)", "equivalent_wavevectors": 4, "frequency_cm-1": 33, "speed_km_per_s": 5.2, "lifetime_ps": 70, "percent_of_heat": 4.4}, {"branch": 3, "at": "q = (1/9, 1/9, 1/5)", "equivalent_wavevectors": 8, "frequency_cm-1": 54, "speed_km_per_s": 4.8, "lifetime_ps": 46, "percent_of_heat": 3.5}, {"branch": 2, "at": "q = (1/9, 0, 0)", "equivalent_wavevectors": 4, "frequency_cm-1": 19, "speed_km_per_s": 2.9, "lifetime_ps": 160, "percent_of_heat": 3.1}, {"branch": 3, "at": "q = (0, 0, 1/5)", "equivalent_wavevectors": 2, "frequency_cm-1": 30, "speed_km_per_s": 5.1, "lifetime_ps": 100, "percent_of_heat": 2.8}, {"branch": 1, "at": "q = (1/9, 0, 0)", "equivalent_wavevectors": 4, "frequency_cm-1": 18, "speed_km_per_s": 2.9, "lifetime_ps": 140, "percent_of_heat": 2.6}, {"branch": 3, "at": "q = (1/9, 1/9, 0)", "equivalent_wavevectors": 4, "frequency_cm-1": 46, "speed_km_per_s": 5.0, "lifetime_ps": 51, "percent_of_heat": 2.5}, {"branch": 2, "at": "q = (1/9, 0, 1/5)", "equivalent_wavevectors": 8, "frequency_cm-1": 25, "speed_km_per_s": 2.9, "lifetime_ps": 75, "percent_of_heat": 2.4}], "heat_capacity_weighted_anharmonic_linewidth_percent_of_frequency": 0.62, "cubic_forces_at_classical_thermal_displacements_percent_of_harmonic": 14, "four_phonon_percent_of_heat_carrying_phonons_scattering": 2, "tunnelling_percent_of_conductivity": 2}, "ground_state": {"method": "r²SCAN", "program": "dft", "energy_above_hull_meV_per_atom": 0, "magnetic_order": "none"}, "notes_on_the_results": {"notes": ["The conductivity would be 2% higher without four-phonon scattering, and unchanged in the relaxation-time approximation.", "Our own correction for the longest sound waves, which phono3py's mesh samples poorly, gives 14% of the conductivity.", "The grains' walls are taken to scatter every phonon. The conductivity in grains includes 0.17 W/(m K) of tunnelling, which was calculated again with the walls' scattering added to the modes' widths. The values by axis within one grain include tunnelling.", "By the fitted force constants, the lowest optical mode at Γ is 90 cm⁻¹, moving the atoms mostly perpendicular to c, with 77% of its kinetic energy on Bi and 12% on Ti; and the lowest mode of the waves that double the cell, at the zone-boundary point q = (0, 0, 1), is 69 cm⁻¹, moving the atoms mostly perpendicular to c, with 68% of its kinetic energy on Bi, 16% on Ni and 12% on Ti. A mode can be low because its atoms are heavy, so these shares needn't show which atom is held most loosely.", "A separate calculation of its harmonic spectrum, by frozen waves, found no imaginary mode at its own wavevectors."]}, "run_times": {"this_property": ["Drawing of randomly displaced supercells: 2 s on 4 vCPUs (AMD EPYC).", "r²SCAN single point, 98 runs: from 13 s (48 atoms, 2×2×2 k-mesh) to 70 s (60 atoms, 12 k-points) on 16 vCPUs, summing to 36 min.", "r²SCAN single point, 24 runs (36 atoms): from 27 s (9 k-points) to 44 s (12 k-points) on 4 vCPUs (AMD EPYC), summing to 14 min.", "r²SCAN DFPT permittivity and Born charges with their ground state (12 atoms, 200 k-points, further k-points of its own for the field's response): 48 s on 16 vCPUs (AMD EPYC).", "phono3py and FourPhonon, phonon Boltzmann transport with three-phonon scattering and randomly sampled four-phonon processes, after a fit of force constants to given forces (12 atoms, 810 three-phonon q-points): 3.3 min on 16 vCPUs (Intel Xeon).", "Together these used 12 vCPU-hours."]}}